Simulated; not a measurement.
{"formula": "Zn2GeAs3", "space_group": "Cc", "property": "surface energy and work function", "of": {"face": "(1 3 -1)", "terminations": ["half a plane of As, with Zn2Ge at 0.82 Å beneath it as cut", "half a plane of As, with Zn2Ge at 2.44 Å beneath it as cut"]}, "method": {"name": "r²SCAN on a slab", "program": "dft", "known_error": "In our r²SCAN tests, work functions were 0.2 eV too low on average and up to 0.7 (37 faces of 16 crystals), and five elements' mean surface energies within 21% of measurement; compounds' are untested."}, "notes": ["The surface stress is rough: in our test on one face of a metal, it went from 0.8 to 1.9 N/m with the mesh and the thickness.", "The cut leaves half of one plane on each side, and a face that ends in a whole plane can have very different values.", "The cut breaks 12.2 Zn–As (2.43 to 2.46 Å) and 2.4 Ge–As (2.42 to 2.46 Å) bonds per nm², for the two new faces together.", "The slab's two sides differ, so its energy and stress are their means, and any pair of numbers is in the order of the terminations.", "The slab is bare and stoichiometric. A learned potential (PET-OMat) chose its cut and starting positions, from which r²SCAN relaxed it, with its middle held. A reconstruction may have been missed, and no other thickness was tried."], "caution": "Some of these results are doubtful; see the notes after them.", "structure": {"cell": {"a": 6.929, "b": 12.002, "c": 6.826, "beta": 109.23}, "sites": [["Zn", "4a", 0, 0.0828, 0], ["Zn", "4a", 0.0071, 0.2507, 0.5], ["Ge", "4a", 0.0109, 0.4163, 0.0059], ["As", "4a", 0.3761, 0.083, 0.125], ["As", "4a", 0.3795, 0.2491, 0.6216], ["As", "4a", 0.3806, 0.4151, 0.1223]], "relaxed_in": "r²SCAN", "starting_structure": "a calculated one from the Alexandria database", "slab": {"atoms": 48, "thickness_A": 13.0, "surface_cell": {"a": 7.97, "b": 10.5, "gamma": 100.2}}}, "values": {"mean_surface_energy_J_per_m2": 0.61, "work_function_eV": [5.21, 5.14], "mean_tensile_surface_stress_averaged_over_directions_N_per_m": -0.4, "outer_atoms_move_out_from_slab_middle_A": [{"As": {"least": -0.01, "greatest": 0.54}}, {"As": 0.03}]}, "ground_state": {"method": "r²SCAN", "program": "dft", "energy_above_hull_meV_per_atom": 60, "magnetic_order": "none"}, "notes_on_the_results": {"notes": ["Relaxing forms new As–As bonds of 2.43 Å.", "It moves As atoms by up to 1.1 Å, so the values are of a face that has rearranged, and may no longer end as it was cut.", "Another cut of this face gives 0.49 J/m², as the mean of its two sides."]}, "run_times": {"this_property": ["The learned potential PET-OMat, first guess at the structure, which DFT may not use (12 atoms): 11 s on 4 vCPUs (AMD EPYC).", "The learned potential PET-OMat, screening and relaxations of candidate slabs, 3 runs (at most 112 atoms): from 41 s (1 face) to 5.5 min (15 faces) on 16 vCPUs (AMD EPYC), summing to 7.3 min.", "r²SCAN relaxation in a fixed cell, 6 runs (cell with vacuum): from 91 s (24 atoms, 36 k-points, 6 steps) to 7.1 min (48 atoms, 20 k-points, 8 steps) on 16 vCPUs, summing to 28 min.", "r²SCAN single point, 10 runs: from 73 s (24 atoms, 64 k-points, cell with vacuum) to 5.0 min (24 atoms, 440 k-points) on 16 vCPUs (Intel Xeon), summing to 24 min.", "Together these used 16 vCPU-hours.", "These runs were for 6 cuts of its faces together."]}}